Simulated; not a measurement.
{"formula": "PdPt3In4", "space_group": "R3", "property": "relaxed structure and formation energy", "method": {"name": "r²SCAN", "program": "our DFT code", "known_error": "On alloys and other crystals with few anions or none in our tests, it missed measured formation enthalpies by 0.05 eV per atom and volumes by 1.5% on average. Its competing phases and elements may have used any of our builds. Put on one zero, their energies agreed within 0.13 meV per atom in nine of ten, but about one magnetic run in fifty ended in another state."}, "notes": ["A learned potential took the relaxation's first steps, and DFT finished it. No distortion of lower symmetry was looked for, except any that an order of spins or orbitals brings, so the crystal may be unstable against one.", "The values with spin–orbit coupling rest on a further run, with no atom moved. All the others leave it out. In our tests on six compounds, our DFT code and VASP differed by 0.01 eV per atom on average in the coupling's effect on the formation energy.", "The hull is built from a list of measured and predicted phases of these elements, in the same method. Most of those were relaxed by a learned potential and then loosely by DFT, which in a few left the potential's cell as it was.", "In our tests the cohesive energies of 22 transition metals missed by 0.4 eV per atom on average, and a compound carries its elements' errors in proportion.", "The states at the Fermi level are averaged over about 0.1 eV.", "A label such as In1 counts that element's sites, in the structure's order.", "The formation energy is relative to fcc Pd (ferromagnetic in r²SCAN, unlike the real metal; the moments lower that metal by about 10 meV per Pd atom), fcc Pt and tetragonal In.", "Our list of phases has no other structure of this formula, so none was compared."], "values": {"formation_energy_eV_per_atom": -0.549, "energy_above_hull_meV_per_atom": 67, "cohesive_energy_eV_per_atom": 4.39, "band_gap_eV": 0.0, "states_at_fermi_level_per_eV_per_atom": 0.28, "unenhanced_sommerfeld_coefficient_mJ_per_K2_per_mol_of_atoms": 0.65, "density_g_per_cm3": 13.32, "volume_Å3_per_atom": 17.93, "magnetic_order": "none", "formation_energy_with_spin_orbit_eV_per_atom": -0.517, "band_gap_with_spin_orbit_eV": 0.0, "states_at_fermi_level_with_spin_orbit_per_eV_per_atom": 0.28, "dimensions_of_bonding": 3, "is_polar": true, "nearest_neighbours_Å": {"Pt–In": 2.75, "Pd–In": 2.76}, "neighbours": {"Pd": "7 In (3 at 2.76, 1 at 2.80 and 3 at 2.86 Å) and 6 Pt at 3.21 Å", "Pt": "7 In at 2.75 to 2.85 Å, 2 Pd at 3.21 Å and 4 Pt (2 at 3.21 and 2 at 3.28 Å)", "In1": "6 Pt (3 at 2.78 and 3 at 2.83 Å), 1 Pd at 2.80 Å and 6 In (3 at 3.22 and 3 at 3.26 Å)", "In2": "5 Pt at 2.75 to 2.85 Å, 2 Pd at 2.76 and 2.86 Å and 6 In at 3.22 to 3.26 Å"}, "lowest_mixture_of_other_formulas": [{"formula": "PtIn", "space_group": "P6_3/mmc", "share_of_atoms": 0.673, "formation_energy_eV_per_atom": -0.626, "structure_is_from": "OQMD"}, {"formula": "Pd13In9", "space_group": "P-3m1", "share_of_atoms": 0.211, "formation_energy_eV_per_atom": -0.588, "structure_is_by_analogy": true}, {"formula": "PtIn2", "space_group": "Fm-3m", "share_of_atoms": 0.115, "formation_energy_eV_per_atom": -0.608, "structure_is_from": "the Materials Project"}], "energy_above_that_mixture_meV_per_atom": 67}, "structure": {"cell": {"a": 7.4, "c": 9.077}, "sites": [["Pd", "3a", 0, 0, 0], ["Pt", "9b", 0.0327, 0.7622, 0.4676], ["In", "3a", 0, 0, 0.6917], ["In", "9b", 0.1036, 0.3944, 0.9048]], "relaxed_in": "r²SCAN", "before_relaxation": {"source": "a calculated one from the Open Quantum Materials Database", "space_group": "R3", "cell": {"a": 7.449, "c": 9.175}, "sites": [["Pd", "3a", 0, 0, 0], ["Pt", "9b", 0.0332, 0.7648, 0.466], ["In", "3a", 0, 0, 0.6923], ["In", "9b", 0.104, 0.3945, 0.9024]]}}, "notes_on_the_results": {"notes": ["No lower state came from starting with parallel spins.", "Its electrons could fill whole bands, but these overlap the next by at least 1.47 eV."]}, "run_times": {"relaxation_and_ground_state": ["The learned potential PET-MAD, first guess at the structure, which DFT may not use (8 atoms): 14 s on 4 vCPUs (AMD EPYC).", "Our DFT code, r²SCAN single point, 5 runs (8 atoms): from 10 s (54 k-points, spin-polarised) to 29 s (686 k-points) on 4 vCPUs (AMD EPYC), summing to 89 s.", "Our DFT code, r²SCAN relaxation (8 atoms, 250 k-points, 5 steps): 10 s on 16 vCPUs (AMD EPYC).", "Our DFT code, r²SCAN single point with band energies (8 atoms, 324 k-points, bands at 266 k-points): 18 s on 16 vCPUs (AMD EPYC).", "Our DFT code, r²SCAN single point with density of states (8 atoms, 128 k-points, 1,024-point k-mesh for the density of states): 12 s on 16 vCPUs (AMD EPYC).", "Our DFT code, r²SCAN+SOC single point with density of states (8 atoms, 128 k-points, 1,024-point k-mesh for the density of states): 31 s on 16 vCPUs (AMD EPYC).", "Together these used 26 vCPU-minutes."]}}